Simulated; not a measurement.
{"formula": "CrMnNi2", "space_group": "I4/mmm", "property": "electric field gradients and quadrupole couplings", "method": {"name": "r²SCAN", "program": "our DFT code", "known_error": "In our tests on 74 crystals, none a known magnet or with a U, 83 quadrupole couplings lay typically 10% from the measured ones, but small ones can be far off, and in four salts with nearly degenerate d orbitals Fe's Mössbauer splittings were mostly 1.6 to 3 times too large."}, "notes": ["The gradients are for atoms at rest. Vzz is the tensor's principal value of largest size. A coupling is the size of eQVzz/h, for the isotope's tabulated quadrupole moment Q (Stone, IAEA, INDC(NDS)-0833, 2021).", "The gradient at Ni is less sure than the known error says. In our repeats of gradients over 0.3 × 10²¹ V/m² that passed our other checks, our DFT code's and VASP's sizes differed by over a quarter at 17 of 48 sites of Ni and 12 of 44 of Ir, against 4% of all others.", "The gradients are those of the magnetic state, whose order, uneven filling of the orbitals or slight distortion can give a site a gradient or an asymmetry that the structure's symmetry forbids. Where it makes a site's atoms differ, the largest is given. An NQR line leaves out the hyperfine field of that order, which would split it.", "The remaining notes are on the crystal's structure and ground state.", "r²SCAN puts the magnetic metals Cr, Fe and Co too low in energy beside many of their compounds, so one that has been made can seem unstable, most of all where that element is among its competing phases.", "r²SCAN can give a metal moments that are too large, or that the real one lacks, and can choose the wrong order."], "caution": "Some of these results are doubtful; see the notes after them.", "structure": {"cell": {"a": 3.609, "c": 7.201}, "sites": [["Cr", "2a", 0, 0, 0], ["Mn", "2b", 0, 0, 0.5], ["Ni", "4d", 0, 0.5, 0.25]], "relaxed_in": "r²SCAN", "starting_structure": "a calculated one from the Alexandria database"}, "values": {"sites": {"Cr": {"Vzz_1e21_V_per_m2": 0.06, "asymmetry": 0.0, "isotope": "53Cr", "quadrupole_coupling_size_MHz": 0.206, "highest_NQR_line_MHz": 0.103}, "Mn": {"Vzz_1e21_V_per_m2": -1.05, "asymmetry": 0.0, "Vzz_axis": "along c", "isotope": "55Mn", "quadrupole_coupling_size_MHz": 8.35, "highest_NQR_line_MHz": 2.5}, "Ni": {"Vzz_1e21_V_per_m2": 0.54, "asymmetry": 0.0, "isotope": "61Ni", "quadrupole_coupling_size_MHz": 2.13, "highest_NQR_line_MHz": 1.07}}}, "ground_state": {"method": "r²SCAN", "program": "our DFT code", "energy_above_hull_meV_per_atom": 20, "magnetic_order": "antiferromagnetic"}, "notes_on_the_results": {"notes": ["By Löwdin's projections, Mn's d orbitals hold 5.64 electrons, and dxy + dx²−y² − (dxz + dyz)/2 − dz² is +0.03, with z along the axis of Vzz. These counts move charge from anions to cations, so they compare only between sites with like neighbours, and to about 0.03 electron. A positive imbalance makes Vzz more positive, but uneven p orbitals, which aren't counted, often outweigh it.", "At Cr and Ni, a coarser mesh of k-points may change the gradient by up to a quarter, or by 0.04 × 10²¹ V/m² where it is small."]}, "run_times": {"this_property": ["Our DFT code, r²SCAN single point with electric field gradients, 2 runs (8 atoms, spin-polarised): 44 s (1,960 k-points) and 76 s (4,096 k-points) on 16 vCPUs (AMD EPYC).", "Our DFT code, r²SCAN single point (8 atoms, 968 k-points, spin-polarised): 83 s on 4 vCPUs (AMD EPYC).", "Together these used 38 vCPU-minutes."]}}